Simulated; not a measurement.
{"formula": "Si", "space_group": "Ia-3", "property": "surface energy and work function", "of": {"face": "(1 1 0)", "termination": "Si, with 2 Si at 0.95 Å beneath it as cut"}, "method": {"name": "r²SCAN on a slab", "program": "dft", "known_error": "In our r²SCAN tests, work functions were 0.2 eV too low on average and up to 0.7 (37 faces of 16 crystals), and five elements' mean surface energies within 21% of measurement; compounds' are untested."}, "notes": ["The surface stress is rough: in our test on one face of a metal, it went from 0.8 to 1.9 N/m with the mesh and the thickness.", "The cut breaks 12.8 Si–Si (2.39 Å) bonds per nm², for the two new faces together.", "The slab is bare and stoichiometric. A learned potential (PET-OMat) chose its cut and starting positions, from which r²SCAN relaxed it. A reconstruction may have been missed, and no other thickness was tried."], "caution": "Some of these results are doubtful; see the notes after them.", "structure": {"cell": {"a": 6.647}, "sites": [["Si", "16c", 0.1007, 0.1007, 0.1007]], "relaxed_in": "r²SCAN", "starting_structure": "a calculated one from the Materials Project", "slab": {"atoms": 24, "thickness_A": 14.1, "surface_cell": {"a": 5.76, "b": 5.76, "gamma": 109.5}}}, "values": {"surface_energy_J_per_m2": 1.32, "work_function_eV": 4.75, "tensile_surface_stress_averaged_over_directions_N_per_m": 2.2, "outer_atoms_move_out_from_slab_middle_A": {"Si": 0.15}}, "measured": ["Measured on Si (Fd-3m): surface energy 1.81 J/m² (single crystal, (110) face, double cantilever beam).", "Measured on Si (Fd-3m): work function 4.7 eV (single crystal, (110) face, clean reconstructed surface)."], "ground_state": {"method": "r²SCAN", "program": "dft", "energy_above_hull_meV_per_atom": 186, "magnetic_order": "none"}, "notes_on_the_results": {"notes": ["Relaxing forms new Si–Si bonds of 2.47 Å in place of severed ones.", "It moves Si atoms by up to 1.4 Å, so the values are of a face that has rearranged, and may no longer end as it was cut.", "Another cut of this face, which the learned potential puts about as low or lower, wasn't calculated to the end or failed a check.", "The remaining notes are on the crystal's structure and ground state.", "Another structure of this formula, a measured one (COD 4104917) in space group Fd-3m, lies 186 meV per atom below the crystal.", "The ground state's bands, in r²SCAN, touch or overlap only slightly, and that functional can close a real gap."]}, "run_times": {"this_property": ["The learned potential PET-OMat, first guess at the structure, which DFT may not use (8 atoms): 8 s on 4 vCPUs (AMD EPYC).", "The learned potential PET-OMat, screening and relaxations of candidate slabs, 3 runs (at most 112 atoms): from 61 s (1 face) to 3.4 min (8 faces) on 16 vCPUs, summing to 5.8 min.", "r²SCAN relaxation in a fixed cell, 5 runs (cell with vacuum): from 21 s (24 atoms, 49 k-points, 6 steps) to 32 s (24 atoms, 49 k-points, 12 steps) on 16 vCPUs (AMD EPYC), summing to 2.2 min.", "r²SCAN single point, 5 runs (cell with vacuum): from 16 s (24 atoms, 100 k-points) to 30 s (32 atoms, 60 k-points) on 16 vCPUs (AMD EPYC), summing to 2.0 min.", "r²SCAN single point, 3 runs (8 atoms): from 33 s (1,400 k-points) to 40 s (1,440 k-points) on 4 vCPUs (AMD EPYC), summing to 1.8 min.", "r²SCAN single point with band energies (32 atoms, 60 k-points, bands at 22 k-points, cell with vacuum): 48 s on 16 vCPUs (AMD EPYC).", "Together these used 3.0 vCPU-hours.", "These runs were for 5 cuts of its faces together."]}}